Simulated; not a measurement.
{"formula": "YSbS3", "space_group": "P2_1/m", "property": "point defect", "of": {"defect": "Sn on Sb's site"}, "method": {"name": "HSE06 supercell at one k-point, with the atoms held where r²SCAN+rVV10 left them after a search in PBEsol, and corrected for its size", "program": "VASP 6.6.1, with our DFT code for the band gap and the permittivities, our DFT code for the step to the valence-band top, and pydefect 0.10.1 for the correction", "known_error": "Twenty donors' levels were 0.13 eV from measured ones on average, but the eight deeper than 0.1 eV were 0.3 off and the worst 1.2. Any check of this hybrid's levels against measurement, here or in the notes, used r²SCAN's step from the supercell's highest filled level to the valence-band top. None was repeated with the hybrid's own step, which is used here. That step is calculated in our DFT code, and is taken to be the same in VASP."}, "notes": ["Charges from +1 to −1 were calculated, in a supercell of 50 atoms whose images lie 11.0 Å apart. There, at one mean-value k-point, away from Γ, VASP relaxed nine defect structures with PBEsol, and then, with r²SCAN+rVV10, the best at each charge that the defect held. A relaxation stops, often at its first step in the second functional, once it is predicted to gain under 4 meV more in the first or 8 meV in the second, and that gain is counted. One that runs out of steps may have up to 50 meV left. The size correction (after Kumagai and Oba) uses a static permittivity of 14 to 41 by axis.", "Only the nearest neighbours are listed, so longer bonds may be left out.", "The remaining notes are on the crystal's structure and ground state.", "Without spin–orbit coupling, a narrow gap in r²SCAN+rVV10 of a compound of Sb, Te, Hg or Tl can be too wide as well as too narrow."], "caution": "Some of these results are doubtful; see the notes after them.", "structure": {"cell": {"a": 7.529, "b": 3.992, "c": 7.664, "beta": 94.54}, "sites": [["Y", "2e", 0.0853, 0.25, 0.241], ["Sb", "2e", 0.4096, 0.25, 0.8234], ["S", "2e", 0.1298, 0.25, 0.6258], ["S", "2e", 0.462, 0.25, 0.3345], ["S", "2e", 0.8115, 0.25, 0.9727]], "relaxed_in": "r²SCAN+rVV10", "starting_structure": "a calculated one from the Alexandria database"}, "values": {"host_band_gap_eV": 1.38, "stable_charges": [1, 0, -1], "transition_levels": [{"charges": "+1/0", "above_valence_band_eV": 0.17, "below_conduction_band_eV": 1.22}, {"charges": "0/-1", "above_valence_band_eV": 0.28, "below_conduction_band_eV": 1.1}]}, "ground_state": {"method": "r²SCAN+rVV10", "program": "our DFT code", "energy_above_hull_meV_per_atom": 32, "magnetic_order": "none"}, "notes_on_the_results": {"notes": ["VASP then ran HSE06 on three of the defect's structures and on the perfect cell, with the atoms held. Those are the states that were stable in r²SCAN or might become so, and the hybrid hasn't tested any other charge. The valence-band top is the perfect cell's highest level, moved by HSE06's own step from its k-point to the true top, and the gap of 1.4 eV is HSE06's by our DFT code. These values leave out spin–orbit coupling, which narrows the ground state's gap by 0.02 eV. The step from the perfect cell's highest filled level to the valence-band top is 0.37 eV, by two HSE06 runs in our DFT code on r²SCAN+rVV10's structures: the perfect supercell at its one k-point, and the crystal's own cell on a k-mesh. Having only one k-point shifts that level, usually downwards through the exact exchange, and counting the step from it cancels that error.", "As the Fermi level rises through the gap, the defect's charge goes from +1 to 0, then −1. (+1/0) lies 0.17 eV above the valence-band top and 1.22 eV below the conduction-band bottom. (0/−1) lies 0.28 eV above the valence-band top and 1.10 eV below the conduction-band bottom.", "Counting from the valence-band top, the study from r²SCAN+rVV10's energies, in the same gap, has (+1/0) at 0.19 eV; (0/−1) at 0.36 eV.", "At a charge of −1, it has 5 S at 2.59 to 3.09 Å, where Sb had 5 S at 2.49 to 3.10 Å. At a charge of 0, with one unpaired electron and 36% of the atoms' spin on one Sn, it has 4 S at 2.49 to 3.01 Å, where Sb had 4 S at 2.49 to 3.10 Å. At a charge of +1, it has 5 S at 2.41 to 2.86 Å, where Sb had 3 S at 2.49 to 2.56 Å.", "The charge 0 is stable by only 0.06 eV, which is within this method's error, so it may not be stable at all.", "The remaining notes are on the crystal's structure and ground state.", "The crystal's relaxation moved far from the starting structure.", "The crystal's strongest bonds, judged by their lengths, formed layers before its relaxation, and now form a three-dimensional network."]}, "run_times": {"this_property": ["Our DFT code, r²SCAN single point, 2 runs (10 atoms): 9 s (40 k-points) and 15 s (168 k-points) on 4 vCPUs (AMD EPYC).", "Our DFT code, r²SCAN single point with band energies (10 atoms, 40 k-points, bands at 93 k-points): 6 s on 16 vCPUs (AMD EPYC).", "Our DFT code, r²SCAN single point with band energies (10 atoms, 40 k-points, bands at 11 k-points): 7 s on 4 vCPUs (AMD EPYC).", "Our DFT code, HSE06 single point with band energies (10 atoms, 72 k-points, bands at 1 k-point): 77 s on 16 vCPUs (Intel Xeon).", "Our DFT code, r²SCAN single point with band energies (10 atoms, 96 k-points, bands at 4 k-points): 10 s on 4 vCPUs (Intel Xeon).", "Our DFT code, r²SCAN DFPT Γ-point phonons, permittivity and Born charges with their ground state (10 atoms, 90 k-points, further k-points of its own for the field's response): 66 s on 16 vCPUs (Intel Xeon).", "pydefect, finite-size charge corrections, 10 runs: 2 s each on 4 vCPUs, summing to 20 s.", "Our DFT code, HSE06 single point of the perfect supercell for the step to the valence-band top (50 atoms, 1 k-point): 14 s on 16 vCPUs (Intel Xeon).", "Our DFT code, HSE06 single point with band edges for the step to the valence-band top (10 atoms, 112 k-points): 18 s on 16 vCPUs (Intel Xeon).", "Its runs, timed or not, include those on the perfect crystal, and the semilocal search for the defect's structures."]}}